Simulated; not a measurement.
{"formula": "HoB4", "space_group": "P4/mbm", "property": "Seebeck coefficient against doping and temperature", "of": {"carriers": "holes"}, "method": {"name": "Boltzmann equation at a constant relaxation time, on r²SCAN's bands with spin–orbit coupling", "program": "VASP 6.6.1 and BoltzTraP2 26.3.1", "known_error": "In our tests on six undoped semimetals at 300 K, it had the wrong sign in four, and missed the measured coefficients by 9 to 177 μV/K. In later tests with our DFT code on ScAs and WSi₂, whose bands overlap by over 1 eV, it had the right signs, and missed their small coefficients by up to 7 μV/K. Our only test on a doped crystal whose bands overlap by over 0.1 eV in r²SCAN was Cu₃SbSe₄, which is really a semiconductor, and there it missed measured coefficients by up to 340 μV/K."}, "notes": ["The bands are VASP's, with its own PAW files, since our DFT code can't give spin–orbit coupling with the PAW files that we made to hold 4f in the core. So their gap without the coupling can differ from the ground state's.", "Each mass is that of one parabolic band with as many holes and the same conductivity or Seebeck coefficient. Those are of the holes alone, and count the undoped crystal's own among them.", "The values without an axis are for grains of all orientations side by side.", "While one sign of carrier conducts, the coefficient depends on how the relaxation time changes with energy, and not on its length. The second set of values has scattering in proportion to the density of states, which in doped crystals missed measurements by more, nearly always falling short, and sometimes had the wrong sign. Among undoped semimetals it had the measured sign in CoSi, NbP, NbAs, TaAs and ScAs, but on r²SCAN's bands not in Fe₂VAl.", "Doping only moves the Fermi level in the static crystal's bands, which is crude at 10²¹ per cm³. Phonon drag and polarons are left out, and whether the crystal can be so doped or so heated isn't calculated.", "The remaining notes are on the crystal's structure and ground state.", "Ho is calculated as trivalent, with its 4f electrons held in the core, so their moment and levels are left out. Its PAW file is pslibrary's, regenerated with an added f projector that was set by agreement with VASP."], "caution": "Some of these results are doubtful; see the notes after them.", "structure": {"cell": {"a": 7.071, "c": 3.998}, "sites": [["Ho", "4g", 0.1821, 0.6821, 0], ["B", "4e", 0, 0, 0.203], ["B", "4h", 0.4127, 0.9127, 0.5], ["B", "8j", 0.0386, 0.1761, 0.5]], "relaxed_in": "r²SCAN", "starting_structure": "a calculated one from the Materials Project"}, "values": {"net_doping_per_cm3": [1e+18, 1e+19, 1e+20, 1e+21], "seebeck_coefficient_microvolt_per_K": {"300 K": [2, 2, 2, 2], "600 K": [2, 2, 2, 6], "900 K": [2, 2, 3, 10]}, "seebeck_coefficient_with_scattering_by_density_of_states_microvolt_per_K": {"300 K": [2, 2, 1, -5], "600 K": [-3, -3, -3, -5], "900 K": [-6, -6, -6, -4]}, "seebeck_coefficient_by_axis_microvolt_per_K": {"a": {"300 K": [-3, -3, -3, -6], "600 K": [-8, -8, -8, -8], "900 K": [-13, -13, -12, -9]}, "c": {"300 K": [7, 7, 7, 8], "600 K": [11, 11, 12, 17], "900 K": [14, 15, 16, 25]}}, "conductivity_over_relaxation_time_1e18_per_ohm_m_s": {"300 K": [240, 240, 240, 240], "600 K": [240, 240, 240, 250], "900 K": [240, 240, 240, 250]}, "conductivity_over_relaxation_time_by_axis_1e18_per_ohm_m_s": {"a": {"300 K": [170, 170, 170, 160], "600 K": [170, 170, 170, 160], "900 K": [170, 170, 170, 160]}, "c": {"300 K": [370, 370, 370, 410], "600 K": [370, 370, 380, 410], "900 K": [390, 390, 390, 420]}}, "undoped_seebeck_coefficient_microvolt_per_K": {"300 K": 2, "600 K": 2, "900 K": 2}, "undoped_seebeck_coefficient_with_scattering_by_density_of_states_microvolt_per_K": {"300 K": 2, "600 K": -3, "900 K": -6}, "undoped_seebeck_coefficient_by_axis_microvolt_per_K": {"a": {"300 K": -3, "600 K": -8, "900 K": -13}, "c": {"300 K": 7, "600 K": 11, "900 K": 14}}, "undoped_conductivity_over_relaxation_time_1e18_per_ohm_m_s": {"300 K": 240, "600 K": 240, "900 K": 240}, "undoped_conductivity_over_relaxation_time_by_axis_1e18_per_ohm_m_s": {"a": {"300 K": 170, "600 K": 170, "900 K": 170}, "c": {"300 K": 370, "600 K": 370, "900 K": 390}}, "undoped_carriers_of_each_sign_per_cm3": {"300 K": 8.6e+20, "600 K": 9.1e+20, "900 K": 9.9e+20}, "fermi_level_below_the_valence_band_top_eV": {"300 K": [0.4, 0.4, 0.41, 0.5], "600 K": [0.39, 0.4, 0.41, 0.5], "900 K": [0.39, 0.39, 0.4, 0.49]}, "conductivity_mass_in_electron_masses": {"300 K": [0.22, 0.22, 0.23, 0.26], "600 K": [0.23, 0.23, 0.24, 0.27], "900 K": [0.25, 0.25, 0.25, 0.28]}, "seebeck_mass_in_electron_masses": {"300 K": [0.99, 0.99, 0.98, 0.98], "600 K": [0.99, 0.99, 1.0, 1.1], "900 K": [1.0, 1.0, 1.0, 1.1]}, "highest_power_factor_over_relaxation_time_1e10_W_per_m_K2_s": {"300 K": 0.11, "600 K": 0.93, "900 K": 2.6}, "doping_at_that_power_factor_per_cm3": {"300 K": 7e+19, "600 K": 1e+21, "900 K": 1e+21}, "seebeck_coefficient_at_that_power_factor_microvolt_per_K": {"300 K": 2, "600 K": 6, "900 K": 10}, "overlap_of_these_bands_eV": 0.91}, "ground_state": {"method": "r²SCAN", "program": "our DFT code", "energy_above_hull_meV_per_atom": 0, "magnetic_order_without_4f_moments": "none"}, "notes_on_the_results": {"notes": ["The undoped crystal's own electrons and holes change the coefficient by 10 μV/K or more up to 10²¹ per cm³ at 300 K, up to 10²¹ at 600 K and up to 10²¹ at 900 K, and the second set's often at heavier doping and lower temperature too. Those values hang on the overlap, and on giving electrons and holes the same relaxation time. r²SCAN can close a real gap.", "The bands have an overlap of 0.91 eV, against an overlap of 0.84 eV without spin–orbit coupling. A narrow gap or an overlap can change much with the method, and these results with it. The 4f electrons of Ho are held in the core. That leaves out their moments, which would scatter the carriers, and their levels, which may lie in the gap and trap them.", "Within 0.3 eV of their top, the valence bands have maxima at a point near k = (0, 0, 0.27) (2 valleys) and at a point near k = (0, 0, 0.27) (2 valleys, 0.03 eV lower). Here k is in the reciprocal axes of the conventional cell. Valleys with a barrier of under 15 meV between them count as one.", "BoltzTraP2 interpolated the bands from 646 k-points that symmetry leaves distinct, and misses further points in and around the overlap by about 12 meV.", "If the real crystal has a gap, even HSE06 may leave it too narrow or closed, since the structure was relaxed without one, which can move the bonds that set it.", "The undoped values hang on the overlap, and the coefficient above all on the assumption that electrons and holes have the same relaxation time. At 600 and 900 K the two sets disagree even in its sign, so the bands alone don't settle it.", "The highest power factor is sought among the dopings of 10¹⁷ to 10²¹ per cm³ that give the coefficient the carriers' own sign, and leave the Fermi level within 0.5 eV of the overlap. At 600 and 900 K it is still rising at one of those limits. At 300, 600 and 900 K its coefficient is under 100 μV/K in size, so the carriers' own conduction of heat would leave a poor thermoelectric."]}, "run_times": {"this_property": ["VASP, r²SCAN single point, 2 runs (20 atoms): 46 s (24 k-points, light settings) and 3.8 min (216 k-points) on 4 vCPUs (AMD EPYC).", "VASP, r²SCAN single point with band energies (20 atoms, 216 k-points, bands at 69 k-points): 2.0 min on 16 vCPUs (Intel Xeon).", "VASP, r²SCAN+SOC single point with band energies, 4 runs (20 atoms, 252 k-points): from 13 min (bands at 30 k-points) to 53 min (bands at 263 k-points) on 16 vCPUs, summing to 2.4 h.", "BoltzTraP2, band interpolation and Boltzmann transport (20 atoms, 8 bands, 646 irreducible k-points): 12 s on 4 vCPUs (Intel Xeon).", "BoltzTraP2, band interpolation and search for valleys (20 atoms, 8 bands, 646 irreducible k-points): 11 s on 4 vCPUs (Intel Xeon).", "Together these used 39 vCPU-hours."]}}